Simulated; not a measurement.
{"formula": "InSe", "space_group": "P6_3/mmc", "property": "Seebeck coefficient against doping and temperature", "of": {"carriers": "electrons"}, "method": {"name": "Boltzmann equation at a constant relaxation time, on r²SCAN's bands with spin–orbit coupling and without rVV10", "program": "The DFT code and BoltzTraP2 26.3.1", "known_error": "In our tests on 18 doped crystals with gaps under 1 eV in r²SCAN, it missed 76 measured coefficients by 24 μV/K in the median, and nine in ten by under 100. Our checks add no k-points between the lines that a note describes, so a value can occasionally be off by several times what they show, above all where many bands cross near an edge, as in a supercell."}, "notes": ["Each mass is that of one parabolic band with as many electrons and the same conductivity or Seebeck coefficient.", "The values without an axis are for grains of all orientations side by side.", "While one sign of carrier conducts, the coefficient depends on how the relaxation time changes with energy, and not on its length. The second set of values has scattering in proportion to the density of states, which in doped crystals missed measurements by more, nearly always falling short, and sometimes had the wrong sign.", "Doping only moves the Fermi level in the static crystal's bands, which is crude at 10²¹ per cm³. Phonon drag and polarons are left out, and whether the crystal can be so doped or so heated isn't calculated."], "caution": "Some of these results are doubtful; see the notes after them.", "structure": {"cell": {"a": 4.017, "c": 16.931}, "sites": [["In", "4f", "1/3", "2/3", 0.1677], ["Se", "4f", "1/3", "2/3", 0.5928]], "relaxed_in": "r²SCAN+rVV10", "starting_structure": "a calculated one from the Materials Project"}, "values": {"net_doping_per_cm3": [1e+18, 1e+19, 1e+20, 1e+21], "seebeck_coefficient_microvolt_per_K": {"300 K": [-230, -80, -23, null], "600 K": [-321, -145, -53, null], "900 K": [-376, -196, -94, null]}, "seebeck_coefficient_with_scattering_by_density_of_states_microvolt_per_K": {"300 K": [-183, -45, -3, null], "600 K": [-265, -94, -4, null], "900 K": [-315, -133, -10, null]}, "seebeck_coefficient_by_axis_microvolt_per_K": {"a": {"300 K": [-232, -82, -24, null], "600 K": [-324, -147, -54, null], "900 K": [-382, -200, -98, null]}, "c": {"300 K": [-228, -78, -21, null], "600 K": [-317, -141, -49, null], "900 K": [-368, -191, -86, null]}}, "conductivity_over_relaxation_time_1e18_per_ohm_m_s": {"300 K": [0.21, 1.9, 13, null], "600 K": [0.2, 1.8, 12, null], "900 K": [0.18, 1.7, 12, null]}, "conductivity_over_relaxation_time_by_axis_1e18_per_ohm_m_s": {"a": {"300 K": [0.18, 1.7, 12, null], "600 K": [0.17, 1.6, 12, null], "900 K": [0.16, 1.5, 11, null]}, "c": {"300 K": [0.28, 2.4, 14, null], "600 K": [0.25, 2.2, 14, null], "900 K": [0.22, 2.0, 13, null]}}, "undoped_seebeck_coefficient_microvolt_per_K": {"600 K": -322, "900 K": -226}, "undoped_seebeck_coefficient_with_scattering_by_density_of_states_microvolt_per_K": {"600 K": -714, "900 K": -485}, "undoped_seebeck_coefficient_by_axis_microvolt_per_K": {"a": {"600 K": -646, "900 K": -439}, "c": {"600 K": -39, "900 K": -25}}, "undoped_conductivity_over_relaxation_time_1e18_per_ohm_m_s": {"600 K": 0.00074, "900 K": 0.021}, "undoped_conductivity_over_relaxation_time_by_axis_1e18_per_ohm_m_s": {"a": {"600 K": 0.00052, "900 K": 0.016}, "c": {"600 K": 0.0012, "900 K": 0.033}}, "undoped_carriers_of_each_sign_per_cm3": {"600 K": 2700000000000000.0, "900 K": 8.8e+16}, "fermi_level_above_the_conduction_band_bottom_eV": {"300 K": [0.0, 0.12, 0.46, null], "600 K": [-0.06, 0.1, 0.45, null], "900 K": [-0.14, 0.06, 0.41, null]}, "conductivity_mass_in_electron_masses": {"300 K": [0.13, 0.15, 0.22, null], "600 K": [0.14, 0.16, 0.23, null], "900 K": [0.16, 0.17, 0.24, null]}, "seebeck_mass_in_electron_masses": {"300 K": [0.12, 0.13, 0.16, null], "600 K": [0.13, 0.13, 0.19, null], "900 K": [0.14, 0.14, 0.24, null]}, "highest_power_factor_over_relaxation_time_1e10_W_per_m_K2_s": {"300 K": 1.4, "600 K": 4.1, "900 K": 15}, "doping_at_that_power_factor_per_cm3": {"300 K": 4e+18, "600 K": 1e+20, "900 K": 2e+20}, "seebeck_coefficient_at_that_power_factor_microvolt_per_K": {"300 K": -138, "600 K": -54, "900 K": -97}, "with_a_coefficient_of_at_least_100_microvolt_per_K": {"highest_power_factor_over_relaxation_time_1e10_W_per_m_K2_s": {"600 K": 3.8, "900 K": 8.2}, "doping_at_that_power_factor_per_cm3": {"600 K": 1e+19, "900 K": 6e+19}, "seebeck_coefficient_at_that_power_factor_microvolt_per_K": {"600 K": -135, "900 K": -100}}, "gap_of_these_bands_eV": 0.86}, "ground_state": {"method": "r²SCAN+rVV10", "program": "dft", "energy_above_hull_meV_per_atom": 0, "magnetic_order": "none"}, "notes_on_the_results": {"notes": ["The bands have a gap of 0.86 eV, against a gap of 0.89 eV without spin–orbit coupling.", "The sums count the calculated bands' states within 1.2 eV of the band edges, with BoltzTraP2's limit on the Fermi function's argument (fd._FD_XMAX) set to 60. For the second set, our script finds the mean squared velocity at each energy in bins of 0.005 meV, on up to eight randomly shifted k-meshes.", "BoltzTraP2 interpolated the bands from 119 k-points that symmetry leaves distinct, and misses further points near the edges by about 1 meV. The crystal's lattice planes lie up to 16.9 Å apart, so each k-point near a band edge was put on a line of 12 across the zone, at right angles to those planes. As a check, the sums were repeated with lines of half as many, and with a Fourier series that is smoother from one line to the next, each time with other random shifts. That changes the given tables of Seebeck coefficients and conductivities by 4% or less, with a coefficient's size taken as at least 86 μV/K and at most 500.", "The undoped values hang on the gap, and the coefficient above all on the assumption that electrons and holes have the same relaxation time. At 600 and 900 K they hold only for a perfect crystal, since a real one's defects can outnumber so few carriers. At 300 K so few carriers cross the gap that they aren't given.", "A null Seebeck coefficient at one doping is where the Fermi level would lie over 0.5 eV beyond the gap, which wasn't calculated.", "The highest power factor is sought among the dopings of 10¹⁷ to 10²¹ per cm³ that give the coefficient the carriers' own sign, and leave the Fermi level within 0.5 eV of the gap. At 600 and 900 K it is still rising at one of those limits. At 600 and 900 K its coefficient is under 100 μV/K in size, so the carriers' own conduction of heat would leave a poor thermoelectric.", "The remaining notes are on the crystal's structure and ground state.", "At its size, the gap in r²SCAN+rVV10 is typically 20 to 40% too narrow, by our tests, and can be under half the real one."]}, "run_times": {"this_property": ["r²SCAN single point, 2 runs (8 atoms): 5 s (72 k-points) and 9 s (243 k-points) on 4 vCPUs (Intel Xeon 6975P-C).", "r²SCAN single point with band energies, 2 runs (8 atoms, 128 k-points): 8 s (bands at 3 k-points) and 9 s (bands at 78 k-points) on 4 vCPUs.", "r²SCAN+SOC single point with band energies, 3 runs (8 atoms, 98 k-points): from 9 s (bands at 24 k-points) to 14 s (bands at 38 k-points) on 16 vCPUs (AMD EPYC), summing to 36 s.", "r²SCAN+SOC single point with band energies (8 atoms, 98 k-points, bands at 76 k-points): 59 s on 4 vCPUs (Intel Xeon).", "BoltzTraP2, band interpolation and Boltzmann transport, 3 runs (8 atoms, 7 bands): from 13 s (119 irreducible k-points) to 14 s (101 irreducible k-points) on 4 vCPUs (Intel Xeon), summing to 41 s.", "Together these used 18 vCPU-minutes."]}}